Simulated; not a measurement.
{"formula": "Sc3SeS3", "space_group": "I4_132", "property": "band gap", "method": {"name": "HSE06, without phonons or spin–orbit coupling", "program": "dft", "known_error": "In our tests HSE06 closed several narrow gaps, of up to 0.3 eV, and an optical one of 0.75 eV. A zero can also be false where the real crystal has a lower symmetry."}, "notes": ["The calculation keeps the crystal's symmetry, so it could miss a gap that needs orbitals or charges to order, or atoms to pair."], "structure": {"cell": {"a": 10.58}, "sites": [["Sc", "24g", 0.125, 0.1358, 0.3858], ["Se", "8a", 0.125, 0.125, 0.125], ["S", "24h", 0.125, 0.3694, 0.8806]], "relaxed_in": "r²SCAN", "starting_structure": "a calculated one from the Alexandria database"}, "values": {"band_gap_eV": 0.0}, "ground_state": {"method": "r²SCAN", "program": "dft", "energy_above_hull_meV_per_atom": 48, "band_gap_eV": 0.0, "magnetic_order": "none"}, "notes_on_the_results": {"notes": ["The remaining notes are on the crystal's structure and ground state.", "The ground state's Fermi level lies about 1.0 eV above a gap of about 1.3 eV, with 4 electrons between them for every 28 atoms."]}, "run_times": {"this_property": ["HSE06 single point with band energies (28 atoms, 3×3×3 k-mesh, bands at 3 k-points): 49 s on 16 vCPUs (AMD EPYC)."]}}